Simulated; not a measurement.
{"formula": "Mn2NbV3O12", "space_group": "Pm", "property": "magnetic ground state among collinear orders", "method": {"name": "r²SCAN+U (U = 1.7 eV on Mn and 1 eV on V)", "program": "dft", "known_error": "On oxides and halides with a U in our tests, it told rightly whether a magnet has a net moment or is an antiferromagnet in 158 of 184, missed measured ordered moments by 0.3 μB on average, and gave an order to 10 of 11 that really have none. Its competing phases and elements may have used any of our builds. Put on one zero, their energies agreed within 0.13 meV per atom in nine of ten, but about one magnetic run in fifty ended in another state."}, "notes": ["The moments are spins alone, and a site's is that within a sphere whose radius is about 0.4 of its atom's shortest bond.", "A label such as Mn1 counts that element's sites, in the structure's order.", "In our tests on oxides of divalent Mn or Ni, the gap in r²SCAN with a U was mostly too narrow, by up to 1.8 eV."], "caution": "Some of these results are doubtful; see the notes after them.", "structure": {"cell": {"a": 6.762, "b": 3.577, "c": 9.171, "beta": 109.07}, "sites": [["Mn", "1a", 0, 0, 0], ["Mn", "1b", 0.4787, 0.5, 0.494], ["Nb", "1a", 0.4461, 0, 0.8162], ["V", "1a", 0.5412, 0, 0.1893], ["V", "1b", 0.0132, 0.5, 0.682], ["V", "1b", 0.9457, 0.5, 0.3061], ["O", "1a", 0.0972, 0, 0.6877], ["O", "1a", 0.3222, 0, 0.0292], ["O", "1a", 0.4471, 0, 0.3357], ["O", "1a", 0.522, 0, 0.6427], ["O", "1a", 0.6888, 0, 0.9784], ["O", "1a", 0.8609, 0, 0.3022], ["O", "1b", 0.0379, 0.5, 0.1577], ["O", "1b", 0.1581, 0.5, 0.4649], ["O", "1b", 0.3397, 0.5, 0.8045], ["O", "1b", 0.6227, 0.5, 0.1969], ["O", "1b", 0.7967, 0.5, 0.5294], ["O", "1b", 0.9412, 0.5, 0.8409]], "relaxed_in": "r²SCAN+U (U = 1.7 eV on Mn and 1 eV on V)", "starting_structure": "a calculated one from the Open Quantum Materials Database"}, "values": {"magnetic_order": "ferromagnetic", "kind_of_order_is_decided_in_this_method": false, "net_moment_μB_per_formula_unit": 10.0, "magnetisation_T": 0.56, "site_moments_μB": {"Mn1": 4.09, "Mn2": 4.11, "V1": 0.14, "V2": 0.14, "V3": 0.13}, "list_of_orders": [{"order": "spins opposed in none of the Mn1–Mn1 pairs at 3.58 Å, none of the Mn1–Mn2 pairs at 4.96 Å, none at 5.15 Å and all at 6.71 Å", "energy_meV_per_magnetic_atom": -0.3}, {"order": "parallel spins", "energy_meV_per_magnetic_atom": 0}, {"order": "spins opposed in none of the Mn1–Mn1 pairs at 3.58 Å, none of the Mn1–Mn2 pairs at 4.96 Å, all at 5.15 Å and none at 6.71 Å", "energy_meV_per_magnetic_atom": 0.5}, {"order": "spins opposed in all of the Mn1–Mn1 pairs at 3.58 Å, half of the Mn1–Mn2 pairs at 4.96 Å, half at 5.15 Å and half at 6.71 Å", "energy_meV_per_magnetic_atom": 10.5}]}, "ground_state": {"method": "r²SCAN+U", "program": "dft", "energy_above_hull_meV_per_atom": 22}, "notes_on_the_results": {"notes": ["By their coarse meshes of k-points, the list's energies can be several meV off.", "The magnetic order is undecided, since the lowest states are too close to rank with confidence. One of them has opposed spins and no net moment, and the values are for another.", "No state is clearly lower than this one, of those found from 11 collinear starts. The list's distances and energies, per Mn, are from rougher runs with fewer k-points, on the structure relaxed from parallel spins. With the full k-points, and relaxed only where that promised a gain, the best other state lies 0.3 meV per Mn lower. That is so slight that parallel spins are shown by convention. The gap depends on the order: in r²SCAN+U and on the same k-points, another state, with opposed spins and no net moment, has a gap that is 0.24 eV wider. The list leaves out further states, from +1.1 up."]}}